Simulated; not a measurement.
{"formula": "Rb2AgSbCl6", "space_group": "P2_1/c", "property": "Bader charges", "method": {"name": "r²SCAN+rVV10, with Bader's analysis of the density", "program": "our DFT code", "known_error": "In our tests on over 100 crystals, our DFT code's and VASP's mean charges of an element differed by 0.01 e in the median, and by about 0.3 e at most, in perchlorates, where our DFT code's match a calculation with all the electrons."}, "notes": ["A Bader charge is not an oxidation state: in a salt it's usually smaller, and in an alloy it also counts how the atoms share the space.", "Our own script averages the atoms' charges, and gives any maximum of the density on a bond between two like atoms of a non-metal or metalloid to those atoms.", "The values leave out spin–orbit coupling.", "The remaining notes are on the crystal's structure and ground state.", "r²SCAN+rVV10 puts Cu's and Ag's filled d levels too high, so such a compound's gap is typically 1 to 2 eV too narrow, and can close."], "values": {"mean_charges_e": {"Rb": 0.88, "Ag": 0.65, "Sb": 1.66, "Cl": -0.68}, "mean_basin_volumes_Å3": {"Rb": 28.5, "Ag": 18.6, "Sb": 18.4, "Cl": 32.0}}, "structure": {"cell": {"a": 7.263, "b": 7.487, "c": 12.738, "beta": 124.33}, "sites": [["Rb", "4e", 0.233, 0.0568, 0.7496], ["Ag", "2a", 0, 0, 0], ["Sb", "2d", 0.5, 0, 0.5], ["Cl", "4e", 0.1706, 0.2019, 0.4668], ["Cl", "4e", 0.2698, 0.7065, 0.47], ["Cl", "4e", 0.3137, 0.0031, 0.2515]], "relaxed_in": "r²SCAN+rVV10", "starting_structure": "a calculated one from the Open Quantum Materials Database"}, "ground_state": {"method": "r²SCAN+rVV10", "program": "our DFT code", "energy_above_hull_meV_per_atom": 3, "magnetic_order": "none"}, "run_times": {"this_property": ["Our DFT code, r²SCAN+rVV10 single point with Bader charges (20 atoms, 72 k-points): 20 s on 16 vCPUs (Intel Xeon)."]}}